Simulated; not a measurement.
{"formula": "Tl2SeO4", "space_group": "Pnma", "property": "relaxed structure and ground state", "method": {"name": "r²SCAN", "program": "dft", "spin_orbit_shift_from": {"band gap": "r²SCAN+SOC", "formation energy": "r²SCAN+SOC"}, "in_general": "The crystal is relaxed with density functional theory in a plane-wave PAW code, using r²SCAN, a meta-GGA functional, with spin. DFT starts from a learned potential's guess (PET-MAD or PET-OMat) where that lies near the starting structure, and from the starting structure too where the guess goes far. A few collinear magnetic orders are tried wherever a moment survives, and the relaxation keeps the starting symmetry unless such an order lowers it. All this is at 0 K, for perfectly ordered crystals, without zero-point energy, spin–orbit coupling, a Hubbard U or long-range dispersion forces.", "caveats": ["The edges weren't searched for, so the gap with spin–orbit coupling may be narrower."]}, "values": {"volume_Å3_per_atom": 18.91, "density_g_per_cm3": 6.92, "formation_energy_eV_per_atom": -0.908, "cohesive_energy_eV_per_atom": 3.49, "band_gap_eV": 3.82, "least_direct_gap_eV": 3.82, "formation_energy_with_spin_orbit_eV_per_atom": -0.853, "band_gap_with_spin_orbit_eV": 3.63, "magnetic_order": "none"}, "structure": {"cell": {"a": 8.008, "b": 5.874, "c": 11.257}, "sites": [["Tl", "4c", 0.0153, 0.25, 0.2226], ["Tl", "4c", 0.3252, 0.25, 0.9186], ["Se", "4c", 0.2933, 0.25, 0.5712], ["O", "4c", 0.2537, 0.25, 0.4265], ["O", "4c", 0.4953, 0.25, 0.5982], ["O", "8d", 0.2077, 0.0176, 0.6277]], "relaxed_in": "r²SCAN", "starting_structure": "a measured one from the Crystallography Open Database", "before_relaxation": {"space_group": "Pnma", "cell": {"a": 7.938, "b": 6.084, "c": 10.965}, "sites": [["Tl", "4c", 0.0017, 0.25, 0.2162], ["Tl", "4c", 0.3283, 0.25, 0.9164], ["Se", "4c", 0.2915, 0.25, 0.5784], ["O", "4c", 0.218, 0.25, 0.4399], ["O", "4c", 0.495, 0.25, 0.5768], ["O", "8d", 0.2202, 0.032, 0.6448]]}}, "measured": ["Measured at 30 K: a = 7.938 Å, b = 6.084 Å and c = 10.965 Å (Journal of Solid State Chemistry 177, 1127, 2004; COD 1533173). The relaxed volume is the same. In the measured cell, the relaxed fractional coordinates put the farthest atom 0.32 Å from its measured place."], "notes_on_the_results": {"notes": ["Relaxed Tl₂SeO₄: space group Pnma, 28 atoms in the primitive cell, 18.91 Å³ per atom, 6.92 g/cm³", "Neighbours: Tl1 has 6 O (1 at 2.68, 4 at 2.92 and 1 at 2.99 Å) [2 more O at 3.25 Å]. Tl2 has 5 O (1 at 2.65, 2 at 2.84 and 2 at 3.01 Å) [2 more O at 3.39 Å]. Se has 4 O (3 at 1.65 and 1 at 1.66 Å) [SeO₄ tetrahedron]. O1 has 1 Se at 1.66 Å and 4 Tl (1 at 2.68, 1 at 2.99 and 2 at 3.01 Å). O2 has 1 Se at 1.65 Å and 1 Tl at 2.65 Å (Se–O–Tl 165°). O3 has 1 Se at 1.65 Å and 3 Tl (1 at 2.84 and 2 at 2.92 Å). The shortest Tl–Tl distance is 3.89 Å.", "DFT ends in this structure both from the starting structure and from a learned potential's guess.", "Formation energy: −0.908 eV per atom, from hcp Tl (space group P6_3/mmc), trigonal Se (space group P3_121) and O₂ molecules.", "Magnetism: no moments survive from a start with parallel spins.", "Band gap (r²SCAN): 3.82 eV, direct, at a point near k = (0.36, 0, 0). The conduction bands are as low at a point near k = (0.5, 0.33, 0), to within 0.01 eV. Here k is in the reciprocal axes of the conventional cell.", "Band gap in r²SCAN, with spin–orbit coupling: 3.63 eV, against 3.82 eV without it. The edges weren't searched for, so the gap with it may be narrower. With it the least direct gap is 3.66 eV.", "In r²SCAN the coupling raises the formation energy by 0.055 eV per atom, to −0.853."]}, "run_times": {"this_calculation": ["The learned potential PET-MAD, first guess at the structure, which DFT may not use (28 atoms): 12 s on 4 vCPUs (AMD EPYC).", "r²SCAN single point, 3 runs (28 atoms): from 19 s (12 k-points) to 43 s (24 k-points, spin-polarised) on 4 vCPUs (AMD EPYC), summing to 1.8 min.", "r²SCAN relaxation, 4 runs (28 atoms): from 9 s (12 k-points, 3 steps) to 30 s (16 k-points, 9 steps) on 16 vCPUs (AMD EPYC), summing to 77 s.", "r²SCAN single point with band energies, 2 runs (28 atoms, 16 k-points): 12 s (bands at 13 k-points) and 22 s (bands at 60 k-points) on 16 vCPUs (AMD EPYC).", "r²SCAN+SOC single point with band energies (28 atoms, 12 k-points, bands at 15 k-points): 44 s on 16 vCPUs (AMD EPYC).", "Together these used 49 vCPU-minutes."]}}